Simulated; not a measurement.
{"formula": "YCu2Sn2", "space_group": "P2_1/m", "property": "relaxed structure and formation energy", "method": {"name": "r²SCAN", "program": "dft", "known_error": "On alloys and other crystals with few anions or none in our tests, it missed measured formation enthalpies by 0.05 eV per atom and volumes by 1.5% on average. Its competing phases and elements may have used any of our builds. Put on one zero, their energies agreed within 0.13 meV per atom in nine of ten, but about one magnetic run in fifty ended in another state."}, "notes": ["A learned potential took the relaxation's first steps, and DFT finished it. No distortion of lower symmetry was looked for, except any that an order of spins or orbitals brings, so the crystal may be unstable against one.", "The values with spin–orbit coupling rest on a further run, with no atom moved. All the others leave it out.", "The hull is built from a list of measured and predicted phases of these elements, in the same method. Most of those were relaxed by a learned potential and then loosely by DFT, which in a few left the potential's cell as it was.", "In our tests the cohesive energies of 22 transition metals missed by 0.4 eV per atom on average, and a compound carries its elements' errors in proportion.", "The states at the Fermi level are averaged over about 0.1 eV.", "A label such as Cu1 counts that element's sites, in the structure's order.", "The formation energy is relative to hcp Y (ferromagnetic in r²SCAN, unlike the real metal; the moments lower that metal by about 40 meV per Y atom), fcc Cu and grey Sn.", "r²SCAN puts grey tin, the reference for Sn, about 0.1 eV per atom too far below white tin, the metal (against the real difference in Mehl et al., arXiv:2010.07168). So a metal's formation energy can be about 0.1 eV too high for each Sn atom, as our fit to measured intermetallics also finds, with a wide scatter. That changes its energy above the hull only where elemental Sn is a competing phase."], "values": {"formation_energy_eV_per_atom": -0.375, "energy_above_hull_meV_per_atom": 41, "cohesive_energy_eV_per_atom": 4.06, "band_gap_eV": 0.0, "states_at_fermi_level_per_eV_per_atom": 0.29, "unenhanced_sommerfeld_coefficient_mJ_per_K2_per_mol_of_atoms": 0.68, "density_g_per_cm3": 7.45, "volume_Å3_per_atom": 20.22, "magnetic_order": "none", "formation_energy_with_spin_orbit_eV_per_atom": -0.374, "band_gap_with_spin_orbit_eV": 0.0, "states_at_fermi_level_with_spin_orbit_per_eV_per_atom": 0.29, "dimensions_of_bonding": 3, "is_polar": false, "nearest_neighbours_Å": {"Cu–Sn": 2.5, "Y–Cu": 3.05}, "neighbours": {"Y": "7 Cu at 3.05 to 3.41 Å and 8 Sn at 3.27 to 3.63 Å [1 more Sn at 3.83 Å]", "Cu1": "5 Sn at 2.50 to 2.69 Å and 4 Y (2 at 3.31 and 2 at 3.41 Å)", "Cu2": "4 Sn (1 at 2.56, 1 at 2.59 and 2 at 2.62 Å), 2 Cu at 2.61 Å and 3 Y (1 at 3.05 and 2 at 3.23 Å)", "Sn1": "5 Cu at 2.50 to 2.62 Å and 4 Y (2 at 3.27 and 2 at 3.42 Å) [1 more Y at 3.83 Å]", "Sn2": "4 Cu (2 at 2.62, 1 at 2.64 and 1 at 2.69 Å), 4 Sn (2 at 3.07 and 2 at 3.16 Å) and 4 Y (2 at 3.40, 1 at 3.62 and 1 at 3.63 Å) [distorted cuboctahedron]"}, "lowest_mixture_of_other_formulas": [{"formula": "Y3Cu4Sn4", "space_group": "Immm", "share_of_atoms": 0.733, "formation_energy_eV_per_atom": -0.567, "structure_is_from": "the Materials Project"}, {"formula": "Cu", "share_of_atoms": 0.133}, {"formula": "Sn", "share_of_atoms": 0.133}], "energy_above_that_mixture_meV_per_atom": 41}, "structure": {"cell": {"a": 4.55, "b": 4.239, "c": 10.492, "beta": 92.53}, "sites": [["Y", "2e", 0.2194, 0.25, 0.2386], ["Cu", "2e", 0.2517, 0.25, 0.6397], ["Cu", "2e", 0.8321, 0.25, 0.9932], ["Sn", "2e", 0.3163, 0.25, 0.8778], ["Sn", "2e", 0.7445, 0.25, 0.5075]], "relaxed_in": "r²SCAN", "before_relaxation": {"source": "a calculated one from the Alexandria database", "space_group": "P2_1/m", "cell": {"a": 4.559, "b": 4.268, "c": 10.657, "beta": 92.09}, "sites": [["Y", "2e", 0.2149, 0.25, 0.2376], ["Cu", "2e", 0.2521, 0.25, 0.6417], ["Cu", "2e", 0.8317, 0.25, 0.9936], ["Sn", "2e", 0.3197, 0.25, 0.8774], ["Sn", "2e", 0.7461, 0.25, 0.5078]]}}, "notes_on_the_results": {"notes": ["Another structure of this formula, one from the Materials Project in space group P4/nmm, lies 7 meV per atom above the crystal.", "No lower state came from starting with parallel or opposed spins."]}, "run_times": {"relaxation_and_ground_state": ["The learned potential PET-MAD, first guess at the structure, which DFT may not use (10 atoms): 9 s on 4 vCPUs (AMD EPYC).", "r²SCAN single point, 3 runs (10 atoms): from 18 s (50 k-points, spin-polarised) to 21 s (168 k-points, light settings) on 4 vCPUs (Intel Xeon), summing to 59 s.", "r²SCAN single point, 9 runs: from 11 s (10 atoms, 168 k-points, spin-polarised, light settings) to 49 s (20 atoms, 84 k-points, spin-polarised, light settings) on 16 vCPUs (Intel Xeon), summing to 3.5 min.", "r²SCAN relaxation, 2 runs (10 atoms): 41 s (196 k-points, 11 steps) and 49 s (432 k-points, 5 steps) on 16 vCPUs (Intel Xeon).", "r²SCAN single point with band energies (10 atoms, 240 k-points, bands at 298 k-points): 18 s on 16 vCPUs (Intel Xeon).", "r²SCAN single point with density of states (10 atoms, 96 k-points, 768-point k-mesh for the density of states): 17 s on 16 vCPUs (Intel Xeon).", "r²SCAN+SOC single point with density of states (10 atoms, 96 k-points, 768-point k-mesh for the density of states): 1.7 min on 16 vCPUs (Intel Xeon).", "Together these used 2.0 vCPU-hours."]}}